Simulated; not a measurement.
{"formula": "Cs3Cu2HgCl9", "space_group": "P-3m1", "property": "Bader charges", "method": {"name": "r²SCAN+U+rVV10 (U = 3 eV on Cu), with Bader's analysis of the density", "program": "our DFT code", "known_error": "In our tests on over 100 crystals, our DFT code's and VASP's mean charges of an element differed by 0.01 e in the median, and by about 0.3 e at most, in perchlorates, where our DFT code's match a calculation with all the electrons."}, "notes": ["A Bader charge is not an oxidation state: in a salt it's usually smaller, and in an alloy it also counts how the atoms share the space.", "Our own script averages the atoms' charges, and gives any maximum of the density on a bond between two like atoms of a non-metal or metalloid to those atoms.", "Electrons between the atoms, as in an electride, count as an atom's unless the density has a maximum there.", "The values leave out spin–orbit coupling.", "The remaining notes are on the crystal's structure and ground state.", "r²SCAN+U+rVV10 can choose the wrong magnetic order, or give one to a crystal that really has none."], "caution": "The crystal's structure or ground state is in some doubt; see the notes after the results.", "values": {"mean_charges_e": {"Cs": 0.87, "Cu": 0.91, "Hg": 0.95, "Cl": -0.6}, "mean_basin_volumes_Å3": {"Cs": 33.2, "Cu": 10.9, "Hg": 18.7, "Cl": 26.5}}, "structure": {"cell": {"a": 7.087, "c": 8.695}, "sites": [["Cs", "1a", 0, 0, 0], ["Cs", "2d", "1/3", "2/3", 0.333], ["Cu", "2d", "1/3", "2/3", 0.8459], ["Hg", "1b", 0, 0, 0.5], ["Cl", "3e", 0.5, 0, 0], ["Cl", "6i", 0.1736, 0.8264, 0.6779]], "relaxed_in": "r²SCAN+U+rVV10 (U = 3 eV on Cu)", "starting_structure": "a calculated one from the Alexandria database"}, "ground_state": {"method": "r²SCAN+U+rVV10", "program": "our DFT code", "energy_above_hull_meV_per_atom": 53, "magnetic_order": "ferromagnetic", "kind_of_order_is_decided_in_this_method": false}, "notes_on_the_results": {"notes": ["The remaining notes are on the crystal's structure and ground state.", "The magnetic order is undecided, since the lowest states are too close to rank with confidence.", "The ground state's Fermi level lies about 0.7 eV below a gap of about 0.8 eV, with 2 holes between them for every 15 atoms.", "The crystal comes out as a metal with its U, which suits insulators: a U favours moments, and an order of charges or orbitals that would open a gap can be missed."]}, "run_times": {"this_property": ["Our DFT code, r²SCAN+U+rVV10 single point with Bader charges (15 atoms, 288 k-points, spin-polarised): 73 s on 16 vCPUs (Intel Xeon)."]}}